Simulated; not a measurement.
{"step": "CH3CH2CH2C* → CH3CH2CHC* + H*", "face": "Rh(211)", "about": "Part of a network of reactions for the thermal atomic layer deposition of Rh on itself. The slab was cut from the crystal at rev-vdW-DF2's lattice (a = 3.811 Å), and is 8.4 Å thick, with its lowest 50% of atoms held. It has (111) terraces three atoms wide, between (100) steps. In rev-vdW-DF2's tests of this slab with Cl, CO and an adatom, a finer k-mesh than the energies' moved an energy of adsorption by up to 0.02 eV (1.3%), a wider cell (where the site was the same) by 0.006 eV (0.4%), and more held layers by 0.03 eV (1.7%), where the percentages are of those energies' mean size. The clean slab has no moment in rev-vdW-DF2, but r²SCAN+rVV10 has a magnetic state that is 2 meV an atom lower, which isn't used.", "method": "Plane-wave PAW DFT in our DFT code. rev-vdW-DF2 made the structures and vibrations, from starts that learned potentials proposed, and r²SCAN+rVV10, optB88-vdW and RPBE are single points on those structures. optB88-vdW is close kin to rev-vdW-DF2, so their agreement shows little, and RPBE has no dispersion, so it binds large fragments too weakly. A star marks what is adsorbed. Each fragment is alone in its cell on a clean face, where a film that grows is crowded and rough. Energies are electronic, with no zero-point energy unless they say so. The slab is Rh72, with its lowest 36 atoms held, in a cell of 1.07 nm² by 27.5 Å, with a dipole correction. Its k-mesh is 2×2 shifted for structures and 3×3 for energies, which are extrapolated from a Gaussian smearing of 0.2 eV. Each energy had a search for lower electronic states. rev-vdW-DF2's also tested for a magnet, and the other methods have spin only where it found one. Wavenumbers are with the slab held still, so by the reduced mass the stretch of a bond to one of its atoms is too low, by up to about half where that atom is much the lighter. Reactants and products are each at their lowest found, and apart, from runs that aren't among those timed here. Atoms count as bonded within 1.22 times the sum of their covalent radii plus 0.1 Å, and hollows of different stacking aren't told apart.", "search": "The learned potential PET-MAD began 18 scans and 40 guesses with the bonds half made, and refined the lowest, which it also tried at 24 other places. Another learned potential climbed from 32 copies of the lowest tops. DFT tried 4 of the lowest paths, and a lower one may exist. Moves between sites and conformers are taken to be faster than the step. One calculator jumped between all these structures, which is the likely cause of any warning on its trajectory's energy.", "known_errors": ["Against 15 barriers of small molecules on Ru, Rh, Ir and NiAl, derived from measurements (three are those of functionals that match molecular beams, one of them RPBE), the mean absolute error was 0.41 eV (46% of the mean size) in rev-vdW-DF2, 0.50 (55%) in r²SCAN+rVV10, 0.35 (39%) in optB88-vdW and 0.16 (18%) in RPBE. On average rev-vdW-DF2 put the 7 from the gas 0.56 eV (77%) too low, the 5 splittings on the surface 0.29 eV (31%) too low and the 3 recombinations 0.28 eV (22%) too high. In rev-vdW-DF2, 29 differences between them of over 0.2 eV (0.87 on average) were 58% off, and 86% had the right sign. So rev-vdW-DF2 missed our pass mark (0.2 eV and 25%, with differences under 50% off and 85% right in sign). RPBE met it. Trends between faces are barely tested. No measured case had a halogen, a precursor or a large ligand, or was on Mo or a silicide.", "A random 162 steps were searched again on PET-MAD alone, about three times as hard and from another seed. In rev-vdW-DF2 its top was over 0.1 eV lower (about 14% of a typical barrier) in 24, and that much higher in 11. Only 10 of the lower ones were converged saddles that lead to the products, and those were at most 0.5 eV lower.", "As a test of the program alone, VASP made r²SCAN+rVV10 single points on the same structures for 1099 steps of smaller fragments without spin. Its barriers differed from our DFT code's by a mean 0.004 eV (0.6% of their mean size), and by at most 0.03."], "outcome": "The top is a saddle that was converged on DFT's forces, with a negative curvature along its mode. DFT relaxations from its two sides gave the structures before and after it. Those could stop at 0.05 eV/Å, so either may be a shelf and no true minimum.", "top_above_the_reactants_eV": {"rev-vdW-DF2": 0.55, "r²SCAN+rVV10": 0.58, "optB88-vdW": 0.56, "RPBE": 0.39, "range": "0.19 eV, 37% of their mean size (0.03 eV without RPBE)"}, "reaction_energy_eV": {"rev-vdW-DF2": -0.13, "r²SCAN+rVV10": -0.16, "optB88-vdW": -0.11, "RPBE": -0.13, "range": "0.05 eV, 38% of their mean size (0.05 eV without RPBE)", "signs": "agree"}, "rates": {"about": "By transition-state theory, at kT/h over the highest in free energy of the top and the two sides, with no tunnelling, diffusion or count of equivalent paths. Where two fragments meet, a constant is per site, and is to be multiplied by both coverages. The adsorbate's atoms vibrate harmonically on a rigid slab, with imaginary modes and those under 50 cm⁻¹ raised to that, which understates the entropy of what is loosely bound.", "°C": [200, 300, 400], "forward": {"rev-vdW-DF2_zero_point_change_to_the_top_eV": -0.1, "rev-vdW-DF2_prefactor_over_the_top_at_300_°C_per_s": "3.8e+12", "log10_rate_constant_per_s": {"rev-vdW-DF2": [7.8, 8.7, 9.3], "r²SCAN+rVV10": [7.5, 8.4, 9.1], "optB88-vdW": [7.7, 8.6, 9.2], "RPBE": [9.5, 10.0, 10.5], "range": [2.0, 1.6, 1.4], "range_without_RPBE": [0.3, 0.3, 0.2]}}, "backward": {"rev-vdW-DF2_zero_point_change_to_the_top_eV": 0.02, "rev-vdW-DF2_prefactor_over_the_top_at_300_°C_per_s": "3.2e+12", "log10_rate_constant_per_s": {"rev-vdW-DF2": [5.1, 6.4, 7.3], "r²SCAN+rVV10": [4.4, 5.8, 6.8], "optB88-vdW": [5.2, 6.5, 7.4], "RPBE": [6.7, 7.7, 8.5], "range": [2.3, 1.9, 1.7], "range_without_RPBE": [0.8, 0.7, 0.6]}}}, "in_rev-vdW-DF2": {"apart": {"CH3CH2CH2C*": "C to 4 Rh", "CH3CH2CHC*": "C to 3 Rh; C to 1 Rh", "H*": "H to 2 Rh"}, "along_the_path": {"before": {"eV_against_the_top_on_the_structures_mesh": -0.56, "parting_C2–H4_Å": 1.11, "bonded": "C to 3 Rh"}, "top": {"eV_against_the_top_on_the_structures_mesh": 0.0, "parting_C2–H4_Å": 1.61, "bonded": "C to 3 Rh; C to 1 Rh; H to 1 Rh"}, "after": {"eV_against_the_top_on_the_structures_mesh": -0.58, "parting_C2–H4_Å": 2.77, "bonded": "C to 3 Rh; C to 1 Rh; H to 2 Rh"}}, "at_the_top": {"bonds_to_the_slab_Å": {"C1–Rh(s)": [1.96, 1.96, 2.02], "C2–Rh(s)": [2.26], "H4–Rh(s)": [1.65]}, "own_bonds_Å": {"C1–C2": 1.44, "C2–C5": 1.52, "C5–C8": 1.52}, "bader_charge_e": -0.25, "bader_charges_e": {"C1": -0.35, "C2": -0.04, "C5": 0.07, "C8": 0.01}, "work_function_eV": {"clean": 5.15, "with_it": 4.43}, "d_band_centre_of_the_bonded_atoms_when_clean_eV": -1.68, "largest_move_of_a_slab_atom_Å": 0.17, "wavenumbers_cm-1": "850i 61 76 150 173 280 323 366 429 486 545 654 757 847 988 1003 1041 1066 1166 1235 1261 1325 1347 1396 1422 1427 1810 2718 2918 2958 2970 2997 3013", "structure_Å": "C1 0.00 0.00 0.90; C2 0.77 -0.29 2.08; H3 0.71 -1.33 2.44; H4 2.30 -0.50 1.63; C5 0.91 0.74 3.19; H6 1.74 0.44 3.85; H7 -0.01 0.68 3.79; C8 1.12 2.17 2.70; H9 0.27 2.51 2.07; H10 2.04 2.27 2.10; H11 1.17 2.87 3.55; Rh(s) -0.73 -0.96 -0.65; Rh(s) -0.38 1.74 0.09; Rh(s) 1.85 -0.10 0.11"}}, "run_times": ["a search for a fragment's poses with the learned potential PET-MAD (83 atoms): 495 s on 16 vCPUs (AMD EPYC).", "a search for a step's saddles with the learned potential PET-MAD (83 atoms): 1,601 s on 16 vCPUs (Intel Xeon).", "rev-vdW-DF2 search for a saddle and its ends in our DFT code, with the learned potential PET-MAD choosing the steps, 2 runs (83 atoms): 593 to 1,441 s each on 16 vCPUs (AMD EPYC).", "rev-vdW-DF2 relaxation of a slab in our DFT code (72 atoms): 34 s on 16 vCPUs (AMD EPYC).", "rev-vdW-DF2 single point on a slab in our DFT code, with a search for lower electronic states, 3 runs (72 to 83 atoms): 21 to 1,566 s each on 16 vCPUs (AMD EPYC, Intel Xeon).", "r²SCAN+rVV10 single point on a slab in our DFT code, with a search for lower electronic states, 2 runs (72 to 83 atoms): 139 to 233 s each on 16 vCPUs (AMD EPYC).", "optB88-vdW single point on a slab in our DFT code, with a search for lower electronic states, 2 runs (72 to 83 atoms): 38 to 126 s each on 16 vCPUs (AMD EPYC, Intel Xeon).", "RPBE single point on a slab in our DFT code, with a search for lower electronic states, 2 runs (72 to 83 atoms): 29 to 169 s each on 16 vCPUs (AMD EPYC, Intel Xeon).", "searches for saddles and their ends with a learned potential, and not DFT (83 atoms): 31 s on one shared H100.", "rev-vdW-DF2 force constants of an adsorbate by finite differences in our DFT code, 2 runs (83 atoms): 1,584 to 1,973 s each on 16 vCPUs (Intel Xeon)."]}